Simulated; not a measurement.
{"formula": "Sn3PoSe8", "space_group": "R-3m", "property": "relaxed structure and formation energy", "method": {"name": "r²SCAN+rVV10", "program": "our DFT code", "known_error": "On layered crystals in our tests, it missed measured formation enthalpies by 0.08 eV per atom and volumes by 1.9% on average."}, "notes": ["The values with spin–orbit coupling rest on a further run, with no atom moved. All the others leave it out. In our tests on six compounds, our DFT code and VASP differed by 0.01 eV per atom on average in the coupling's effect on the formation energy.", "The hull is built from a list of measured and predicted phases of these elements, in the same method. Most of those were relaxed by a learned potential and then loosely by DFT, which in a few left the potential's cell as it was.", "Without spin–orbit coupling, which lowers free atoms of Tl, Pb, Bi and Po, the cohesive energy is too high.", "The density takes Po's mass number as 209.", "A label such as Se1 counts that element's sites, in the structure's order.", "Nearly all the compounds of Po from which the hull is built are copies of like elements' compounds, so a missing competing phase is likelier than usual.", "Polonium has no stable isotope, so this crystal is radioactive.", "Without spin–orbit coupling, the gap in r²SCAN+rVV10 of a compound of Pb, Bi or Po can be far wider than the real one, as it is in PbTe and Bi₂Te₃."], "caution": "Some of these results are doubtful; see the notes after them.", "values": {"formation_energy_eV_per_atom": -0.35, "energy_above_hull_meV_per_atom": 12, "cohesive_energy_eV_per_atom": 3.22, "band_gap_eV": 0.35, "gap_is_direct": false, "least_direct_gap_eV": 0.75, "density_g_per_cm3": 6.02, "volume_Å3_per_atom": 27.5, "magnetic_order": "none", "formation_energy_with_spin_orbit_eV_per_atom": -0.317, "band_gap_with_spin_orbit_eV": 0.33, "least_direct_gap_with_spin_orbit_eV": 0.7, "dimensions_of_bonding": 2, "is_polar": false, "nearest_neighbours_Å": {"Sn–Se": 2.72, "Po–Se": 2.85}, "neighbours": {"Sn": "6 Se (4 at 2.72 and 2 at 2.73 Å) [SnSe₆ octahedron, angles 86 to 94°]", "Po": "6 Se at 2.85 Å [PoSe₆ octahedron]", "Se1": "3 Sn at 2.73 Å", "Se2": "2 Sn at 2.72 Å and 1 Po at 2.85 Å"}, "shortest_distances_of_other_pairs_Å": {"Sn–Sn": 3.88, "Sn–Po": 3.88}, "lowest_mixture_of_other_formulas": [{"formula": "SnSe2", "space_group": "P-3m1", "share_of_atoms": 0.625, "formation_energy_eV_per_atom": -0.443, "structure_is_from": "the Materials Project"}, {"formula": "SnPo2Se6", "space_group": "C2/m", "share_of_atoms": 0.375, "formation_energy_eV_per_atom": -0.228, "structure_is_by_analogy": true}], "energy_above_that_mixture_meV_per_atom": 12}, "structure": {"cell": {"a": 7.766, "c": 18.949}, "sites": [["Sn", "9d", 0.5, 0, 0.5], ["Po", "3b", 0, 0, 0.5], ["Se", "6c", 0, 0, 0.2488], ["Se", "18h", 0.1591, 0.8409, 0.0814]], "relaxed_in": "r²SCAN+rVV10", "before_relaxation": {"source": "a guess, made by putting other elements into another crystal's structure, with its cell estimated from like compounds, by learned potentials and a fit to DFT's volumes", "space_group": "C2/m", "cell": {"a": 13.498, "b": 7.801, "c": 8.325, "beta": 123.52}, "sites": [["Sn", "2a", 0, 0, 0], ["Sn", "4e", 0.25, 0.25, 0], ["Po", "2b", 0, 0.5, 0], ["Se", "4i", 0.2433, 0, 0.2247], ["Se", "4i", 0.2468, 0, 0.7666], ["Se", "8j", 0.0074, 0.2394, 0.7667]]}}, "notes_on_the_results": {"notes": ["DFT reaches this structure both by itself and after a learned potential has taken the relaxation's first steps. No distortion of lower symmetry was looked for, except any that an order of spins or orbitals brings, so the crystal may be unstable against one.", "With a gap as narrow as this crystal's, r²SCAN+rVV10 can put the wrong valley lowest, as it does in Ge.", "The crystal's relaxation began in space group C2/m with 12 atoms in the primitive cell, and ended within 0.03 Å of the higher symmetry of space group R-3m.", "Through its 6 Se, Sn shares edges with 4 Sn and 2 Po. Through its 6 Se, Po shares edges with 6 Sn.", "The strongest bonds, judged by their lengths, form layers, and the shortest contact between those is Se–Se at 3.76 Å.", "The formation energy is relative to grey Sn, simple cubic Po and trigonal Se.", "No other structure of this formula was found to lie lower.", "No moments survive from a start with parallel spins.", "The band gap is indirect, from a point near k = (0.29, 0.44, 0.45) to Γ. The least direct gap lies at Γ. Here k is in the reciprocal axes of the conventional cell.", "Spin–orbit coupling changes the gap by at most a third, and on average narrows the direct gaps by under a third of the least one, so the bands are taken not to be inverted by it."]}, "run_times": {"relaxation_and_ground_state": ["The learned potential PET-MAD, first guess at the structure, which DFT may not use (12 atoms): 17 s on 4 vCPUs (AMD EPYC).", "Our DFT code, r²SCAN+rVV10 single point, 4 runs (12 atoms): from 30 s (48 k-points, light settings) to 1.8 min (3×3×3 k-mesh, spin-polarised) on 4 vCPUs (Intel Xeon), summing to 4.7 min.", "Our DFT code, r²SCAN+rVV10 single point (12 atoms, 48 k-points, spin-polarised, light settings): 28 s on 16 vCPUs (Intel Xeon).", "Our DFT code, r²SCAN+rVV10 relaxation, 4 runs (12 atoms): from 35 s (5×5×5 k-mesh, 2 steps) to 2.8 min (60 k-points, 13 steps) on 16 vCPUs (Intel Xeon), summing to 5.1 min.", "Our DFT code, r²SCAN+rVV10 single point with band energies, 3 runs (12 atoms, 4×4×4 k-mesh): from 24 s (bands at 30 k-points) to 32 s (bands at 135 k-points) on 16 vCPUs (Intel Xeon), summing to 81 s.", "Our DFT code, r²SCAN+rVV10+SOC single point with band energies, 2 runs (12 atoms, 48 k-points): 78 s (bands at 13 k-points) and 18 min (with a search for the band edges over many further k-points) on 16 vCPUs (Intel Xeon).", "Together these used 7.5 vCPU-hours."]}}